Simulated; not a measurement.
{"formula": "In7GaP8", "space_group": "F-43m", "property": "core-level shift in X-ray photoemission", "of": {"line": "In 3d", "reference": "indium, in space group 139"}, "method": {"name": "r²SCAN without spin–orbit coupling, with a core electron taken out of one atom in a supercell of 64 atoms, and the valence electrons relaxed (ΔSCF). Our own script subtracts the reference crystal's result", "program": "VASP 6.6.1, with our DFT code and pydefect 0.10.1 for a charged supercell's images", "known_error": "In our tests on 31 lines of mostly covalent crystals with a gap and no oxygen or halogen, it missed the measured shifts by 0.3 eV on average, usually too high, and by about 0.9 in diamond, AlN and ZnS, while in ionic oxides most shifts were about 1 eV too high."}, "notes": ["The hole leaves the supercell charged. The screening part includes a correction of +0.18 eV for its periodic images, with the electrons' permittivity of 9.7 that our DFT code gives in r²SCAN.", "Counted from the valence band's top, as the known error's measurements of such crystals are too, a shift tells as much of that top as of the atom's charge. Counted from the Fermi level, as most spectra are, the line would lie higher by up to that top's real distance from the conduction band. The top is r²SCAN's, whose error differs between kinds of state, so a small shift between two crystals with unlike tops may be the functional's.", "The sites of In are numbered as the structure lists them, and a value without a site is the mean over its atoms.", "A positive shift is a higher binding energy than the reference's. The initial-state part is from the level's depth in the ground state, and the screening part is positive where the hole is screened less well than in the reference. Satellites, vibrations and surfaces are left out.", "The level's depth is from the crystal's own cell, and the screening part from two runs of the supercell with the same settings, with the hole and without. There the hole's atom is a species of its own, and the others may have softer PAW files.", "The reference was calculated at its measured structure."], "caution": "The crystal's structure or ground state is in some doubt; see the notes after the results.", "structure": {"cell": {"a": 11.661}, "sites": [["In", "4a", 0, 0, 0], ["In", "24g", 0.0004, 0.25, 0.25], ["Ga", "4b", 0.5, 0.5, 0.5], ["P", "16e", 0.3804, 0.3804, 0.3804], ["P", "16e", 0.875, 0.875, 0.875]], "relaxed_in": "r²SCAN+rVV10", "starting_structure": "an ordered model of a disordered alloy, made by putting other elements into a structure from the Materials Project or the Crystallography Open Database and relaxing it with the learned potential PET-OMat"}, "values": {"binding_energy_from_the_valence_band_top_eV": 443.81, "binding_energy_shift_eV": -0.09, "initial_state_part_eV": -0.72, "screening_part_eV": 0.62, "binding_energy_from_the_valence_band_top_by_site_eV": {"In1": 443.75, "In2": 443.81}, "binding_energy_shift_by_site_eV": {"In1": -0.15, "In2": -0.09}, "initial_state_part_by_site_eV": {"In1": -0.77, "In2": -0.71}, "screening_part_by_site_eV": {"In1": 0.62, "In2": 0.62}, "counted_from": "the valence band's top", "reference_counted_from": "the Fermi level"}, "ground_state": {"method": "r²SCAN+rVV10", "program": "our DFT code", "energy_above_hull_meV_per_atom": 14, "magnetic_order": "none"}, "notes_on_the_results": {"notes": ["The remaining notes are on the crystal's structure and ground state.", "At its size, the gap in r²SCAN+rVV10 is typically 20 to 40% too narrow, by our tests, and can be under half the real one."]}, "run_times": {"this_property": ["Our DFT code, r²SCAN DFPT permittivity and Born charges with their ground state (16 atoms, 5×5×5 k-mesh, 7×7×7 k-mesh for the density and further k-points of its own for the field's response): 98 s on 16 vCPUs (AMD EPYC).", "pydefect, image-charge correction: 2 s on 4 vCPUs (AMD EPYC).", "Its runs, timed or not, include those on its reference."]}}